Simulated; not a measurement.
{"formula": "RbAg2SbSe4", "space_group": "I-42m", "property": "Bader charges", "method": {"name": "r²SCAN+rVV10, with Bader's analysis of the density", "program": "our DFT code", "known_error": "In our tests on over 100 crystals, our DFT code's and VASP's mean charges of an element differed by 0.01 e in the median, and by about 0.3 e at most, in perchlorates, where our DFT code's match a calculation with all the electrons."}, "notes": ["A Bader charge is not an oxidation state: in a salt it's usually smaller, and in an alloy it also counts how the atoms share the space.", "Our own script averages the atoms' charges, and gives any maximum of the density on a bond between two like atoms of a non-metal or metalloid to those atoms.", "The values leave out spin–orbit coupling.", "The remaining notes are on the crystal's structure and ground state.", "r²SCAN+rVV10 puts Cu's and Ag's filled d levels too high, so such a compound's gap is typically 0.6 to 1.1 eV too narrow, and can close."], "values": {"mean_charges_e": {"Rb": 0.8, "Ag": 0.35, "Sb": 1.2, "Se": -0.68}, "mean_basin_volumes_Å3": {"Rb": 26.4, "Ag": 24.8, "Sb": 21.8, "Se": 32.9}}, "structure": {"cell": {"a": 7.202, "c": 8.834}, "sites": [["Rb", "2a", 0, 0, 0], ["Ag", "4d", 0, 0.5, 0.25], ["Sb", "2b", 0, 0, 0.5], ["Se", "8i", 0.2007, 0.2007, 0.3378]], "relaxed_in": "r²SCAN+rVV10", "starting_structure": "a calculated one from the Alexandria database"}, "ground_state": {"method": "r²SCAN+rVV10", "program": "our DFT code", "energy_above_hull_meV_per_atom": 34, "magnetic_order": "none"}, "run_times": {"this_property": ["Our DFT code, r²SCAN+rVV10 single point with Bader charges (8 atoms, 192 k-points): 40 s on 4 vCPUs (Intel Xeon)."]}}